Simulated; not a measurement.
{"formula": "Ta2PdSe2S4", "space_group": "C2/m", "property": "relaxed structure and formation energy", "method": {"name": "r²SCAN+rVV10", "program": "dft", "known_error": "On layered crystals in our tests, it missed measured formation enthalpies by 0.08 eV per atom and volumes by 1.9% on average. Its competing phases and elements may have used any of our builds. Put on one zero, their energies agreed within 0.13 meV per atom in nine of ten, but about one magnetic run in fifty ended in another state."}, "notes": ["A learned potential took the relaxation's first steps, and DFT finished it. No distortion of lower symmetry was looked for, except any that an order of spins or orbitals brings, so the crystal may be unstable against one.", "The values with spin–orbit coupling rest on a further run, with no atom moved. All the others leave it out.", "The hull is built from a list of measured and predicted phases of these elements, in the same method. Most of those were relaxed by a learned potential and then loosely by DFT, which in a few left the potential's cell as it was.", "In our tests the cohesive energies of 22 transition metals missed by 0.4 eV per atom on average, and a compound carries its elements' errors in proportion.", "A label such as S1 counts that element's sites, in the structure's order."], "caution": "Some of these results are doubtful; see the notes after them.", "structure": {"cell": {"a": 12.258, "b": 3.327, "c": 10.429, "beta": 118.7}, "sites": [["Pd", "2a", 0, 0, 0], ["Ta", "4i", 0.3116, 0, 0.7005], ["Se", "4i", 0.2283, 0, 0.1337], ["S", "4i", 0.0183, 0, 0.234], ["S", "4i", 0.3398, 0, 0.4681]], "relaxed_in": "r²SCAN+rVV10", "before_relaxation": {"source": "a calculated one from the Open Quantum Materials Database", "space_group": "C2/m", "cell": {"a": 12.919, "b": 3.334, "c": 10.577, "beta": 119.9}, "sites": [["Pd", "2a", 0, 0, 0], ["Ta", "4i", 0.3151, 0, 0.7028], ["Se", "4i", 0.2217, 0, 0.1314], ["S", "4i", 0.022, 0, 0.2353], ["S", "4i", 0.3333, 0, 0.4664]]}}, "values": {"formation_energy_eV_per_atom": -0.914, "energy_above_hull_meV_per_atom": 12, "cohesive_energy_eV_per_atom": 5.23, "band_gap_eV": 0.0, "states_at_fermi_level_per_eV_per_atom": 0.05, "unenhanced_sommerfeld_coefficient_mJ_per_K2_per_mol_of_atoms": 0.12, "density_g_per_cm3": 6.72, "volume_Å3_per_atom": 20.73, "magnetic_order": "none", "formation_energy_with_spin_orbit_eV_per_atom": -0.91, "band_gap_with_spin_orbit_eV": 0.0, "states_at_fermi_level_with_spin_orbit_per_eV_per_atom": 0.05, "dimensions_of_bonding": 2, "is_polar": false, "nearest_neighbours_Å": {"Pd–S": 2.34, "Pd–Se": 2.46, "Ta–S": 2.48}, "neighbours": {"Pd": "2 S at 2.34 Å, 2 Se at 2.46 Å and 4 Ta at 3.31 Å [PdS₂Se₂ square, angles 84 to 96°]", "Ta": "5 S (2 at 2.48, 2 at 2.49 and 1 at 2.61 Å), 2 Se at 2.61 Å and 2 Pd at 3.31 Å", "Se": "1 Pd at 2.46 Å and 2 Ta at 2.61 Å", "S1": "1 Pd at 2.34 Å and 2 Ta at 2.49 Å", "S2": "3 Ta (2 at 2.48 and 1 at 2.61 Å)"}, "shortest_distances_of_other_pairs_Å": {"Pd–Pd": 3.33, "Ta–Ta": 3.33}, "lowest_mixture_of_other_formulas": [{"formula": "Ta2PdS6", "space_group": "C2/m", "share_of_atoms": 0.5, "formation_energy_eV_per_atom": -0.983, "structure_is_from": "the Materials Project"}, {"formula": "Ta2PdSe4S2", "space_group": "C2/m", "share_of_atoms": 0.5, "formation_energy_eV_per_atom": -0.857, "structure_is_from": "OQMD"}], "energy_above_that_mixture_meV_per_atom": 6}, "notes_on_the_results": {"notes": ["The states at the Fermi level are averaged over about 0.1 eV. Its bands overlap so little that this average may be what gives it most of them, so they and the Sommerfeld coefficient are only rough.", "Through its 2 Se and 2 S, Pd shares edges with 4 Ta. Through its 2 Se and 5 S, Ta shares faces with 2 Ta, and edges with 2 Pd and 2 Ta.", "The strongest bonds, judged by their lengths, form layers, and the shortest contact between those is Se–Se at 3.50 Å.", "The formation energy is relative to fcc Pd (ferromagnetic in r²SCAN+rVV10, unlike the real metal; the moments lower that metal by about 10 meV per Pd atom), bcc Ta, trigonal Se and orthorhombic S₈.", "The crystal lies 12 meV per atom above another structure of this formula, one from OQMD in space group C2/m too but with its atoms arranged differently. That structure has a formation energy of −0.926 eV per atom and 20.4 Å³ per atom, and is listed with 9 atoms in its primitive cell. On its own mesh of k-points, that structure's gap is zero in r²SCAN+rVV10.", "No lower state came from starting with parallel spins.", "It has no gap, as the valence and conduction bands overlap, by at least 0.03 eV.", "With spin–orbit coupling it has no gap, as the valence and conduction bands overlap by at least 0.02 eV. Without it there is none, as they overlap by at least 0.03 eV. The two overlaps come from different k-points, so a change in them needn't all be the coupling's.", "Its bands, in r²SCAN+rVV10, touch or overlap only slightly, and that functional can close a real gap."]}, "run_times": {"relaxation_and_ground_state": ["The learned potential PET-MAD, first guess at the structure, which DFT may not use (9 atoms): 13 s on 4 vCPUs (AMD EPYC).", "r²SCAN+rVV10 single point, 2 runs (9 atoms): 13 s (225 k-points, light settings) and 19 s (54 k-points, spin-polarised) on 4 vCPUs (AMD EPYC).", "r²SCAN+rVV10 single point, 2 runs (9 atoms, 225 k-points, spin-polarised, light settings): 9 s each on 16 vCPUs (AMD EPYC).", "r²SCAN+rVV10 relaxation, 2 runs (9 atoms): 15 s (480 k-points, 4 steps) and 18 s (225 k-points, 8 steps) on 16 vCPUs (AMD EPYC).", "r²SCAN+rVV10 single point with band energies, 3 runs (9 atoms, 240 k-points): from 7 s (bands at 25 k-points) to 26 s (bands at 1,218 k-points) on 16 vCPUs (AMD EPYC), summing to 44 s.", "r²SCAN+rVV10 single point with density of states (9 atoms, 108 k-points, 864-point k-mesh for the density of states): 17 s on 16 vCPUs (AMD EPYC).", "r²SCAN+rVV10+SOC single point with density of states (9 atoms, 108 k-points, 864-point k-mesh for the density of states): 91 s on 16 vCPUs (AMD EPYC).", "r²SCAN+rVV10+SOC single point with band energies (9 atoms, 108 k-points, bands at 11 k-points): 11 s on 16 vCPUs (AMD EPYC).", "Together these used 60 vCPU-minutes."]}}